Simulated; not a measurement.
{"formula": "CuScOTe", "space_group": "P4/nmm", "property": "Bader charges", "method": {"name": "r²SCAN, with Bader's analysis of the density", "program": "our DFT code", "known_error": "In our tests on over 100 crystals, our DFT code's and VASP's mean charges of an element differed by 0.01 e in the median, and by about 0.3 e at most, in perchlorates, where our DFT code's match a calculation with all the electrons."}, "notes": ["A Bader charge is not an oxidation state: in a salt it's usually smaller, and in an alloy it also counts how the atoms share the space.", "Our own script averages the atoms' charges, and gives any maximum of the density on a bond between two like atoms of a non-metal or metalloid to those atoms.", "The values leave out spin–orbit coupling.", "The remaining notes are on the crystal's structure and ground state.", "r²SCAN puts Cu's and Ag's filled d levels too high, so such a compound's gap is typically 0.6 to 1.1 eV too narrow, and can close."], "values": {"mean_charges_e": {"Cu": 0.23, "Sc": 1.99, "O": -1.37, "Te": -0.84}, "mean_basin_volumes_Å3": {"Cu": 13.4, "Sc": 10.0, "O": 12.3, "Te": 31.5}}, "structure": {"origin_choice": 2, "cell": {"a": 3.794, "c": 9.343}, "sites": [["Cu", "2a", 0.75, 0.25, 0], ["Sc", "2c", 0.25, 0.25, 0.3984], ["O", "2b", 0.75, 0.25, 0.5], ["Te", "2c", 0.25, 0.25, 0.802]], "relaxed_in": "r²SCAN", "starting_structure": "a calculated one from the Open Quantum Materials Database"}, "ground_state": {"method": "r²SCAN", "program": "our DFT code", "energy_above_hull_meV_per_atom": 100, "magnetic_order": "none"}, "run_times": {"this_property": ["Our DFT code, r²SCAN single point with Bader charges (8 atoms, 294 k-points): 13 s on 4 vCPUs (AMD EPYC)."]}}